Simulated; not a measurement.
{"reaction": "SiH2Et2 → SiH2Et + Et", "what": "Loss of Et from diethylsilane as a radical, in the gas", "ligands": {"Et": "ethyl"}, "about": "Each species is calculated as one uncharged molecule in vacuum, in its lowest form found, whatever its form in a real solid, liquid or vapour. Molecules are chosen to fill series, and some have never been made.", "series": ["Loss of Et from MH2Et2 as a radical, in the gas", "Loss of X from SiH2X2 as a radical, in the gas", "Loss of Et from SiEtₙH₄₋ₙ as a radical, in the gas"], "method": {"program": "The DFT code, in Gaussian basis sets, with all electrons and scalar relativity (X2C).", "structures": "Shapes, conformers and spins were searched with the learned potential OrbMol-v2. The lowest few of each spin were then relaxed in PBE0-D3(BJ), which also gave the harmonic vibrations. That used x2c-TZVPPall on C and H, and the energies' basis on other atoms.", "energies": "Single points on those structures, each with a search for lower electronic states, in x2c-TZVPPall (quadruple zeta from K on) with added diffuse functions, and with no counterpoise correction. Open shells are unrestricted, and so is a singlet where that lowers it. Each species has the spin that is lowest in ωB97M-V, which is the main method. ωB97M(2) is a double hybrid.", "CCSD(T)": "On restricted Hartree–Fock orbitals, in x2c-TZVPPall, plus MP2's change on going to x2c-QZVPPall with added diffuse functions. Hf to Hg instead have cc-pwCVTZ-PP and cc-pwCVQZ-PP, with core potentials. The valence is correlated, with any shells just under it, and the rest is frozen. It isn't extrapolated to a complete basis.", "thermal_terms": "An ideal gas at 1 bar, of rigid rotors with PBE0-D3(BJ)'s unscaled harmonic vibrations. The entropy of modes under about 100 cm⁻¹ is damped by Grimme's formula. Only one conformer counts, so entropies and free energies of floppy molecules are rough. All the methods share these terms, and the spin–orbit shift.", "charges_and_bond_orders": "Intrinsic charges and spin populations come from the DFT code's own form of intrinsic atomic orbitals, and bond orders are Wiberg–Mayer indices in similar orbitals.", "spin_orbit_coupling": "Only degenerate radicals' first-order lowering is counted, from their PBE0 orbitals, or for a free atom from the DFT code's built-in PBE atom."}, "check_against_measurements": "On 36 measured main-group bond enthalpies (nearly all to H, halogens or alkyls, and none of them to Ga or In), ωB97M-V is off by a mean of 10 kJ/mol (3.1%), and passes the marks that were set beforehand. Its changes between like molecules are 18% off, and 40 of the 40 clear ones have the right sign. The other methods' mean errors are PBE0-D3(BJ) 4.7% on 39, r²SCAN-D4 5.4% on 39, ωB97M(2) 3.3%, CCSD(T) 3.3% on 38. Cases that the two ωB97M functionals were probably fitted to don't count for those.", "check_of_the_search": "Of 139 random reactions that were searched again, with 2.5 times the effort and other random starts, 0 of 263 species and 2 of 32 saddles came out over 4 kJ/mol lower. The largest fall in a barrier was 41 kJ/mol (13%). The reaction enthalpies moved by a mean of 0.1 kJ/mol (0.04%). That leaves out 1 whose repeat hadn't ended.", "products_less_reactants": {"enthalpy_at_298_K_kJ_per_mol": {"ωB97M-V": 364.5, "PBE0-D3(BJ)": 342.3, "r²SCAN-D4": 325.0, "ωB97M(2)": 365.0, "CCSD(T)": 357.5}, "agreement": "The 5 values agree on its sign. They span 40 kJ/mol, or 11% of ωB97M-V's.", "its_parts_kJ_per_mol": {"ωB97M-V electronic energy": 381.0, "spin–orbit shift": 0.0, "PBE0-D3(BJ) zero-point energy": -21.6, "heating to 298 K": 5.1}, "PBE0-D3(BJ)_entropy_at_298_K_J_per_mol_K": 196, "ωB97M-V_Gibbs_energy_at_1_bar_kJ_per_mol": {"298 K": 306, "500 K": 265, "700 K": 225}, "D3(BJ)_dispersion's_part_of_PBE0's_value_kJ_per_mol": 10.3}, "the_broken_bond_in_PBE0-D3(BJ)": {"ligand": "Et", "distances_Å": {"Si–C": 1.879}, "bond_order": 0.91, "relaxed_force_constant_N_per_m": 277, "ligand's_intrinsic_charge_e": -0.26, "ligand's_Bader_charge_e": -0.69, "electronic_energy_to_part_the_unrelaxed_fragments_kJ_per_mol": 396, "their_relaxation_afterwards_kJ_per_mol": {"the rest": -2, "the ligand": -36}}, "ceilings_on_the_rate": {"method": "A rough ceiling, as no path was searched: the equilibrium constant, times the rate at which the two products would rejoin if every collision of hard spheres 5 Å across did so, and at most kT/h. A barrier to rejoining, a change of spin or the need to line up makes the real rate lower, perhaps by powers of ten. It's the forward rate alone, in the high-pressure limit, so a small molecule at a reactor's pressure can be far slower, and a surface far faster. The rates aren't checked against measurements, and an error of 10 kJ/mol changes one 8-fold at 300 °C. The methods share their entropies, whose error can be tenfold too, and isn't in the spread.", "200 °C": {"log10_of_the_rate_per_s": {"ωB97M-V": -20.0, "PBE0-D3(BJ)": -17.5, "r²SCAN-D4": -15.6, "ωB97M(2)": -20.0, "CCSD(T)": -19.2}, "spread_across_methods_in_powers_of_ten": 4.4, "in_ωB97M-V": {"set_by": "the products' parting", "ΔH_kJ_per_mol": 365, "log10_of_the_prefactor_of_exp(−ΔH/RT)_per_s": 20.3}}, "300 °C": {"log10_of_the_rate_per_s": {"ωB97M-V": -12.9, "PBE0-D3(BJ)": -10.9, "r²SCAN-D4": -9.3, "ωB97M(2)": -13.0, "CCSD(T)": -12.3}, "spread_across_methods_in_powers_of_ten": 3.6, "in_ωB97M-V": {"set_by": "the products' parting", "ΔH_kJ_per_mol": 364, "log10_of_the_prefactor_of_exp(−ΔH/RT)_per_s": 20.3}}, "400 °C": {"log10_of_the_rate_per_s": {"ωB97M-V": -8.0, "PBE0-D3(BJ)": -6.3, "r²SCAN-D4": -4.9, "ωB97M(2)": -8.0, "CCSD(T)": -7.5}, "spread_across_methods_in_powers_of_ten": 3.1, "in_ωB97M-V": {"set_by": "the products' parting", "ΔH_kJ_per_mol": 364, "log10_of_the_prefactor_of_exp(−ΔH/RT)_per_s": 20.2}}}, "species": [{"species": "SiH2Et2", "name": "diethylsilane", "formula": "C4H12Si", "spin": "singlet", "starts_relaxed": {"by the learned potential": 32, "by DFT, until clearly higher": 3}, "in_PBE0-D3(BJ)": {"bonds_to_the_centre": [{"ligand": "H", "count": 2, "distances_Å": {"Si–H": 1.492}, "bond_order": 0.94, "relaxed_force_constant_N_per_m": 273, "ligand's_intrinsic_charge_e": -0.14}, {"ligand": "Et", "count": 2, "distances_Å": {"Si–C": 1.879}, "bond_order": 0.91, "relaxed_force_constant_N_per_m": 277, "ligand's_intrinsic_charge_e": -0.26}], "angles_degrees": {"C–Si–C": [112], "C–Si–H": [109], "H–Si–H": [108]}, "centre's_charge_e": {"intrinsic": 0.81, "Bader": 2.75}, "dipole_moment_D": 0.83, "highest_filled_level_eV": -8.05, "orbital_gap_eV": 7.86, "zero_point_energy_kJ_per_mol": 388.2, "entropy_at_298_K_J_per_mol_K": 361, "strongest_harmonic_infrared_bands_[cm⁻¹,km/mol]": [[842, 180], [984, 83], [2182, 277], [3041, 86], [3111, 122]], "atoms_Å": "Si 0.000 0.000 0.000; H -0.472 1.310 -0.538; H 0.207 -0.922 -1.155; C 1.517 1.147 2.127; C 1.631 0.249 0.899; H 1.134 2.136 1.864; H 0.836 0.725 2.870; H 2.483 1.289 2.616; H 2.024 -0.733 1.180; H 2.350 0.665 0.187; C -0.906 -2.041 1.776; C -1.312 -0.716 1.138; H -1.696 -2.442 2.415; H -0.683 -2.796 1.019; H -0.013 -1.930 2.395; H -2.233 -0.836 0.560; H -1.541 0.025 1.911"}}, {"species": "SiH2Et", "name": "ethyldihydridosilicon", "formula": "C2H7Si", "spin": "doublet", "⟨S²⟩_in_ωB97M-V": 0.751, "starts_relaxed": {"by the learned potential": 24, "by DFT, until clearly higher": 2}, "in_PBE0-D3(BJ)": {"bonds_to_the_centre": [{"ligand": "H", "count": 2, "distances_Å": {"Si–H": 1.492}, "bond_order": 0.96, "relaxed_force_constant_N_per_m": 271, "ligand's_intrinsic_charge_e": -0.12}, {"ligand": "Et", "count": 1, "distances_Å": {"Si–C": 1.881}, "bond_order": 0.95, "relaxed_force_constant_N_per_m": 267, "ligand's_intrinsic_charge_e": -0.23}], "angles_degrees": {"C–Si–H": [111], "H–Si–H": [109]}, "centre's_charge_e": {"intrinsic": 0.47, "Bader": 2.01}, "centre's_intrinsic_spin_population": 0.97, "dipole_moment_D": 1.05, "highest_filled_level_eV": -5.88, "orbital_gap_eV": 3.75, "zero_point_energy_kJ_per_mol": 210.8, "entropy_at_298_K_J_per_mol_K": 302, "strongest_harmonic_infrared_bands_[cm⁻¹,km/mol]": [[643, 36], [920, 73], [1036, 35], [2170, 77], [2192, 132]], "atoms_Å": "Si 0.000 0.000 0.000; H 0.449 1.362 0.411; H 0.218 -0.161 -1.467; C 2.409 -1.313 0.768; C 0.895 -1.338 0.975; H 2.670 -1.462 -0.282; H 2.838 -0.358 1.079; H 2.900 -2.100 1.346; H 0.484 -2.308 0.681; H 0.651 -1.211 2.033"}}, {"species": "Et", "name": "ethyl radical", "formula": "C2H5", "smiles": "[CH2]C", "spin": "doublet", "⟨S²⟩_in_ωB97M-V": 0.753}], "run_times": ["search over shapes, conformers and spins, with the learned potential OrbMol-v2, 3 runs (7 to 17 atoms): 14 to 32 s each on 4 vCPUs (AMD EPYC, Intel Xeon).", "PBE0-D3(BJ) relaxations and vibrations, in the DFT code (17 atoms): 66 s on 8 vCPUs (AMD EPYC).", "single points in four functionals, with PBE0's charges and bond orders, in the DFT code (17 atoms): 53 s on 8 vCPUs (AMD EPYC).", "PBE0-D3(BJ) relaxations and vibrations, in the DFT code, 2 runs (7 to 10 atoms): 20 to 60 s each on 4 vCPUs (AMD EPYC).", "single points in four functionals, with PBE0's charges and bond orders, in the DFT code, 2 runs (7 to 10 atoms): 19 to 37 s each on 4 vCPUs (AMD EPYC).", "CCSD(T) in a triple-zeta basis, and MP2 in a quadruple-zeta one, in the DFT code (17 atoms): 63 s on 16 vCPUs (AMD EPYC).", "CCSD(T) in a triple-zeta basis, and MP2 in a quadruple-zeta one, in the DFT code (10 atoms): 35 s on 8 vCPUs (AMD EPYC).", "CCSD(T) in a triple-zeta basis, and MP2 in a quadruple-zeta one, in the DFT code (7 atoms): 9 s on 4 vCPUs (AMD EPYC).", "PBE0-D3(BJ) single points of the two unrelaxed fragments, in the DFT code (10 atoms): 5 s on 4 vCPUs (AMD EPYC)."]}